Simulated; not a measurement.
{"formula": "Ca3(BO3)2", "space_group": "Pnnm", "property": "refractive index and optical absorption", "method": {"name": "r²SCAN by independent particles, moved to HSE06's gap, without excitons, local fields, phonons or spin–orbit coupling", "program": "dft", "known_error": "In our tests on 54 crystals with direct gaps over 1.2 eV, it missed the refractive index measured below the gap by 3% on average, while Abbe numbers were about a quarter too high, and absorption near the edge was often only half the measured."}, "notes": ["The onsets share the error of HSE06's gap. In our tests on 19 crystals other than halides to which it gave over 6 eV, HSE06 missed the measured gap, mostly an edge of absorption, by 0.65 eV on average, and was usually too narrow.", "The remaining notes are on the crystal's structure and ground state.", "The gap in r²SCAN is typically 20 to 30% too narrow, by our tests."], "structure": {"cell": {"a": 4.832, "b": 6.105, "c": 9.224}, "sites": [["Ca", "2a", 0, 0, 0], ["Ca", "4f", 0, 0.5, 0.1875], ["B", "4g", 0.4628, 0.2595, 0], ["O", "4g", 0.2613, 0.6843, 0], ["O", "8h", 0.1794, 0.7195, 0.3714]], "relaxed_in": "r²SCAN", "starting_structure": "a guess, made by putting other elements into another crystal's structure, and relaxing or resizing it with learned potentials"}, "values": {"refractive_index_at_long_wavelengths": 1.67, "electronic_permittivity": 2.79, "refractive_index_at_589_nm": 1.68, "refractive_index_at_589_nm_by_polarisation": {"along a": 1.69, "along b": 1.68, "along c": 1.69}, "birefringence_at_long_wavelengths": 0.015, "birefringence_at_589_nm": 0.016, "abbe_number": 62, "onset_of_direct_absorption_at_1_per_μm_eV": 6.79, "onset_above_band_gap_eV": 0.59, "onset_of_direct_absorption_at_10_per_μm_eV": 7.25, "direct_absorption_at_589_nm_per_μm": 0, "efficiency_of_an_ideal_solar_cell_0.5_μm_thick_by_direct_absorption_percent": 0.0}, "ground_state": {"method": "r²SCAN", "program": "dft", "energy_above_hull_meV_per_atom": 28, "magnetic_order": "none"}, "notes_on_the_results": {"notes": ["Every transition is moved up by 1.15 eV, which makes the least direct gap 6.20 eV, as in HSE06. That is also its band gap.", "The transition across r²SCAN's least direct gap, at Γ, is forbidden or nearly so: its Kane energy 2|p|²/m is under 0.01 eV. The first transition at that point whose mean Kane energy is 1 eV or more lies 0.86 eV higher.", "Direct absorption that is under 1 per μm, but can still matter in a thick piece, begins at the least direct gap of 6.20 eV.", "Some polarisation reaches 1 per μm at 6.75 eV, and at 7.17 eV all of them do, a spread of 0.42 eV. By axis, it is first reached at 7.09 eV along a, 7.17 eV along b and 6.75 eV along c.", "Up to 13 eV, the mean ε₂, smoothed by 0.1 eV, has peaks of 0.57 at 7.3 eV, 4.1 at 10.4 eV and 3.6 at 12.3 eV.", "The remaining notes are on the crystal's structure and ground state.", "The crystal lies 28 meV per atom above another structure of this formula, a measured one (COD 9007607) in space group R-3c."]}, "run_times": {"this_property": ["HSE06 single point with band energies (22 atoms, 16 k-points, bands at 5 k-points): 17 s on 16 vCPUs (AMD EPYC).", "r²SCAN single point with independent-particle optics, 2 runs (22 atoms, 72 k-points): 25 s (1 k-point for the optics, 70 empty bands) and 5.2 min (91 empty bands, k·p interpolation between the k-points) on 4 vCPUs (AMD EPYC).", "Together these used 27 vCPU-minutes."]}}